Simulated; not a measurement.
{"formula": "Rb2CdTiS4", "space_group": "Pmmn", "property": "band gap", "method": {"name": "HSE06, without phonons or spin–orbit coupling, but for the values that name the coupling", "program": "dft", "known_error": "In our tests on 150 semiconductors to which it gave 1 to 4 eV, HSE06 missed the measured gap by 0.3 eV on average, and was up to about 1 eV too narrow in ionic ones."}, "notes": ["Coordinates of k are in the reciprocal axes of the conventional cell."], "values": {"band_gap_eV": 2.81, "gap_type": "indirect", "valence_top_at": "Γ", "conduction_bottom_at": "zone-boundary point k = (0, 0, 0.5)", "least_direct_gap_eV": 2.88, "least_direct_gap_at": "Γ", "band_gap_with_spin_orbit_eV": 2.81}, "structure": {"origin_choice": 2, "cell": {"a": 7.281, "b": 8.027, "c": 8.15}, "sites": [["Rb", "4e", 0.25, 0.5045, 0.2493], ["Cd", "2a", 0.25, 0.25, 0.8051], ["Ti", "2b", 0.25, 0.75, 0.8164], ["S", "4e", 0.25, 0.5191, 0.6514], ["S", "4f", 0.5062, 0.25, 0.0194]], "relaxed_in": "r²SCAN+rVV10", "starting_structure": "a calculated one from the Alexandria database"}, "ground_state": {"method": "r²SCAN+rVV10", "program": "dft", "energy_above_hull_meV_per_atom": 83, "band_gap_eV": 2.09, "magnetic_order": "none"}, "notes_on_the_results": {"notes": ["Spin–orbit coupling doesn't change the gap in r²SCAN on this structure, and so is taken not to change HSE06's.", "The remaining notes are on the crystal's structure and ground state.", "The crystal's relaxation began in space group Pmn2_1 with 16 atoms in the primitive cell, and ended within 0.03 Å of the higher symmetry of space group Pmmn."]}, "run_times": {"this_property": ["HSE06 single point with band energies (16 atoms, 36 k-points, bands at 6 k-points): 29 s on 32 vCPUs (Intel Xeon).", "r²SCAN single point, 2 runs (16 atoms): 23 s (24 k-points) and 35 s (96 k-points) on 4 vCPUs (Intel Xeon).", "r²SCAN single point with band energies (16 atoms, 24 k-points, bands at 58 k-points): 15 s on 16 vCPUs (Intel Xeon).", "r²SCAN single point with band energies, 2 runs (16 atoms, 24 k-points): 24 s (bands at 15 k-points) and 29 s (bands at 7 k-points) on 4 vCPUs (Intel Xeon).", "r²SCAN+SOC single point with band energies (16 atoms, 24 k-points, with a search for the band edges over many further k-points): 11 s on 16 vCPUs (AMD EPYC).", "Together these used 30 vCPU-minutes.", "Of these, the runs added for a study of the band edges with spin–orbit coupling (methods run: r²SCAN, r²SCAN+SOC) used 14 vCPU-minutes.", "A calculation may also rest on runs that weren't added for it."]}}